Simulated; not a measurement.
{"formula": "Ca2RuIrSi2", "space_group": "P-4m2", "property": "optical response and colour of a metal", "method": {"name": "r²SCAN", "program": "dft", "known_error": "In our tests on 21 metals, its reflectance near 633 nm missed the measured one by 4 percentage points in the median, but by 19 to 28 in copper, TiN and AuAl₂, and in an earlier test by 38 in VN."}, "notes": ["The spectrum is that of independent particles, without local fields or spin–orbit coupling. The free electrons' damping isn't calculated, but taken as 0.1 eV. The transitions between bands are smeared by 0.1 eV, and their lifetimes, which would smooth peaks and dips, are left out.", "A reflectance is a flat surface's at normal incidence, and the colour is that of its mirror reflection in daylight. They and ε are means over polarisations. The film is free-standing and has that mean ε, and the sunlight is AM1.5G. The sphere is far smaller than the wavelength, and a value for a range is a mean over photon energy.", "The lowest plasmon is taken as the first energy at which ε₁ rises through zero with an ε₂ under 2, or under 5 if that zero is sharp. The strongest peak of energy loss can lie far higher."], "values": {"unscreened_plasma_energy_of_free_electrons_eV": 2.75, "least_unscreened_plasma_energy_over_polarisations_eV": 2.01, "polarisation_of_plasmon_and_onset": "across c", "lowest_plasmon_eV": 0.66, "interband_onset_eV": null, "width_of_clear_window_above_plasmon_eV": 0.02, "reflectance_percent": {"450 nm": 39, "550 nm": 44, "633 nm": 51, "650 nm": 52}, "permittivity_at_633_nm": {"ε1": 1.4, "ε2": 14}, "interband_ε2": {"0.5 eV": 4.8, "0.75 eV": 3.0, "1 eV": 18, "1.25 eV": 24, "1.5 eV": 23, "2 eV": 13, "3 eV": 8.9, "5 eV": 6.4}, "colour_CIELAB": {"L*": 73, "a*": 3, "b*": 7, "C*": 8}, "sunlight_absorbed_by_an_opaque_piece_percent": 53, "daylight_through_a_10_nm_film_percent": 34, "width_of_hyperbolic_range_eV": 0.02, "absorption_of_a_small_sphere_in_water_um2_per_um3": {"400 to 700 nm": 20, "700 to 1350 nm": 4.7}, "mean_interband_ε2_from_800_to_2500_nm": 16}, "structure": {"cell": {"a": 4.187, "c": 6.781}, "sites": [["Ca", "2g", 0, 0.5, 0.3257], ["Ru", "1a", 0, 0, 0], ["Ir", "1b", 0.5, 0.5, 0], ["Si", "2g", 0, 0.5, 0.8239]], "relaxed_in": "r²SCAN", "starting_structure": "a guess, made by putting other elements into another crystal's structure, and relaxing or resizing it with learned potentials"}, "ground_state": {"method": "r²SCAN", "program": "dft", "energy_above_hull_meV_per_atom": 0, "magnetic_order": "none"}, "notes_on_the_results": {"notes": ["The free electrons' plasma energy is 2.75 eV (3.1 across c and 2.0 along c). The plasmon is given for light polarised across c, where the crystal conducts best. With the transitions between bands, the lowest plasmon lies at 0.66 eV, where that polarisation's ε₁ rises through zero and ε₂, with the free electrons' part, is 4.2. With such a loss a zero counts only if its width is under a fifth of its energy, and this one's width is 0.07 eV, which depends on the assumed damping. By axis, the lowest plasmons are: 0.66 eV across c and none under 8 eV (a zero at 0.54 eV is too damped) along c.", "Up to 8 eV, the mean ε₂ of the transitions between bands has a local peak of 24 at 1.2 eV. For light polarised across c, the ε₂ of the transitions between bands is already over 1 at 0.3 eV, the lowest energy that is looked at, so no onset is given. It stays under 1 from the plasmon up to 0.68 eV, which is a clear window of 0.02 eV, less than the transitions are smeared by.", "At 633 nm, by axis, ε is 5.1 + 17i across c and −5.9 + 8.1i along c. Depending on the polarisation, it reflects 47% across c and 59% along c, a contrast of 12 points.", "The absorption of a small sphere of it in water has no strong, clear peak between 0.5 and 5 eV, but rises to 52 μm² per μm³ by 5 eV. The sphere's plasmon needs ε₁ near −3.5 and a small ε₂.", "From 6.33 eV to 7.27 eV, ε₁ is negative for one polarisation and positive for another, and that is the widest of several such stretches. But to count as hyperbolic it has to be larger in size than ε₂ in both, and no such range is 0.05 eV wide. Within that stretch it comes nearest at 6.88 eV, where ε is 0.48 + 4.5i across c and −0.45 + 4.2i along c."]}, "run_times": {"this_property": ["r²SCAN single point with independent-particle optics (6 atoms, 512 k-points, 55 empty bands, k·p interpolation between the k-points): 5.3 min on 4 vCPUs (AMD EPYC)."]}}